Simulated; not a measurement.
{"formula": "BaAgBiTe3", "space_group": "P2_1/m", "property": "Seebeck coefficient against doping and temperature", "of": {"carriers": "electrons"}, "method": {"name": "Boltzmann equation at a constant relaxation time, on r²SCAN's bands with spin–orbit coupling and without rVV10", "program": "The DFT code and BoltzTraP2 26.3.1", "known_error": "In our tests on 18 doped crystals with gaps under 1 eV in r²SCAN, it missed 76 measured coefficients by 24 μV/K in the median, and nine in ten by under 100. Our checks add no k-points between the lines that a note describes, so a value can occasionally be off by several times what they show, above all where many bands cross near an edge, as in a supercell."}, "notes": ["The undoped values hang on the gap, and the coefficient above all on the assumption that electrons and holes have the same relaxation time.", "Each mass is that of one parabolic band with as many electrons and the same conductivity or Seebeck coefficient. Those are of the electrons alone, and count the undoped crystal's own among them.", "While one sign of carrier conducts, the coefficient depends on how the relaxation time changes with energy, and not on its length. The second set of values has scattering in proportion to the density of states, which in doped crystals missed measurements by more, nearly always falling short, and sometimes had the wrong sign.", "The highest power factor is sought among the dopings of 10¹⁷ to 10²¹ per cm³ that give the coefficient the carriers' own sign, and leave the Fermi level within 0.5 eV of the gap.", "Doping only moves the Fermi level in the static crystal's bands, which is crude at 10²¹ per cm³. Phonon drag and polarons are left out, and whether the crystal can be so doped or so heated isn't calculated.", "The remaining notes are on the crystal's structure and ground state.", "The ground state's two gaps alone don't show whether spin–orbit coupling has inverted the bands.", "r²SCAN+rVV10 puts Cu's and Ag's filled d levels too high, so such a compound's gap is typically 0.6 to 1.1 eV too narrow, and can close.", "With spin–orbit coupling a gap in r²SCAN+rVV10 is usually too narrow, unless the bands are inverted, so it needn't be nearer the real one than the gap without."], "caution": "Some of these results are doubtful; see the notes after them.", "structure": {"cell": {"a": 9.26, "b": 4.551, "c": 10.009, "beta": 103.71}, "sites": [["Ag", "2e", 0.073, 0.25, 0.0804], ["Ba", "2e", 0.1878, 0.25, 0.7546], ["Bi", "2e", 0.6715, 0.25, 0.6504], ["Te", "2e", 0.1045, 0.25, 0.3783], ["Te", "2e", 0.559, 0.25, 0.3337], ["Te", "2e", 0.7554, 0.25, 0.9745]], "relaxed_in": "r²SCAN+rVV10", "starting_structure": "a calculated one from the Alexandria database"}, "values": {"net_doping_per_cm3": [1e+18, 1e+19, 1e+20, 1e+21], "seebeck_coefficient_microvolt_per_K": {"300 K": [-433, -241, -66, -11], "600 K": [-185, -250, -119, -21], "900 K": [-120, -147, -148, -34]}, "seebeck_coefficient_with_scattering_by_density_of_states_microvolt_per_K": {"300 K": [-412, -220, -44, -16], "600 K": [-281, -252, -84, -16], "900 K": [-191, -190, -112, -11]}, "seebeck_coefficient_by_axis_microvolt_per_K": {"best conducting": {"300 K": [-432, -242, -66, -14], "600 K": [-160, -243, -120, -25], "900 K": [-100, -131, -149, -36]}, "second": {"300 K": [-434, -240, -65, 14], "600 K": [-296, -276, -114, -3], "900 K": [-222, -221, -144, -22]}, "third": {"300 K": [-412, -227, -96, -8], "600 K": [-52, -240, -194, -15], "900 K": [null, null, -217, -37]}}, "conductivity_over_relaxation_time_1e18_per_ohm_m_s": {"300 K": [0.096, 0.93, 7.7, 23], "600 K": [0.54, 0.98, 6.6, 23], "900 K": [1.9, 2.1, 5.8, 22]}, "conductivity_over_relaxation_time_by_axis_1e18_per_ohm_m_s": {"best conducting": {"300 K": [0.22, 2.2, 18, 59], "600 K": [1.3, 2.3, 15, 58], "900 K": [4.5, 5.0, 14, 56]}, "second": {"300 K": [0.064, 0.62, 5.1, 9.1], "600 K": [0.31, 0.62, 4.3, 9.8], "900 K": [0.98, 1.2, 3.6, 10]}, "third": {"300 K": [0.0014, 0.012, 0.1, 2.2], "600 K": [0.01, 0.016, 0.12, 1.7], "900 K": [0.056, 0.058, 0.15, 1.5]}}, "undoped_seebeck_coefficient_microvolt_per_K": {"300 K": -303, "600 K": -164, "900 K": -116}, "undoped_seebeck_coefficient_with_scattering_by_density_of_states_microvolt_per_K": {"300 K": -525, "600 K": -280, "900 K": -190}, "undoped_seebeck_coefficient_by_axis_microvolt_per_K": {"best conducting": {"300 K": -263, "600 K": -136, "900 K": -96}, "second": {"300 K": -472, "600 K": -292, "900 K": -222}, "third": {"300 K": -194, "600 K": -14, "900 K": null}}, "undoped_conductivity_over_relaxation_time_1e18_per_ohm_m_s": {"300 K": 0.013, "600 K": 0.51, "900 K": 1.8}, "undoped_conductivity_over_relaxation_time_by_axis_1e18_per_ohm_m_s": {"best conducting": {"300 K": 0.031, "600 K": 1.2, "900 K": 4.5}, "second": {"300 K": 0.0075, "600 K": 0.28, "900 K": 0.96}, "third": {"300 K": 0.0002, "600 K": 0.0097, "900 K": 0.056}}, "undoped_carriers_of_each_sign_per_cm3": {"300 K": 1.1e+17, "600 K": 5e+18, "900 K": 2.2e+19}, "fermi_level_above_the_conduction_band_bottom_eV": {"300 K": [-0.07, -0.01, 0.1, 0.42], "600 K": [-0.11, -0.06, 0.08, 0.42], "900 K": [-0.09, -0.08, 0.05, 0.41]}, "conductivity_mass_in_electron_masses": {"300 K": [0.3, 0.3, 0.37, 1.2], "600 K": [0.36, 0.36, 0.42, 1.2], "900 K": [0.45, 0.45, 0.51, 1.3]}, "seebeck_mass_in_electron_masses": {"300 K": [0.65, 0.63, 0.49, 0.35], "600 K": [0.54, 0.54, 0.48, 0.35], "900 K": [0.5, 0.5, 0.48, 0.37]}, "highest_power_factor_over_relaxation_time_1e10_W_per_m_K2_s": {"300 K": 6.2, "600 K": 11, "900 K": 13}, "doping_at_that_power_factor_per_cm3": {"300 K": 2e+19, "600 K": 5e+19, "900 K": 1e+20}, "seebeck_coefficient_at_that_power_factor_microvolt_per_K": {"300 K": -171, "600 K": -167, "900 K": -146}, "gap_of_these_bands_eV": 0.31}, "ground_state": {"method": "r²SCAN+rVV10", "program": "dft", "energy_above_hull_meV_per_atom": 4, "magnetic_order": "none"}, "notes_on_the_results": {"notes": ["The undoped crystal's own electrons and holes change the coefficient by 10 μV/K or more up to 10¹⁹ per cm³ at 600 K and up to 10²⁰ at 900 K, and the second set's often at heavier doping and lower temperature too. Those values hang on the gap, and on giving electrons and holes the same relaxation time. r²SCAN usually makes a gap too narrow. HSE06 gives these bands a gap of 0.54 eV.", "The bands have a gap of 0.31 eV, against a gap of 0.99 eV without spin–orbit coupling.", "Within 0.3 eV of their bottom, the conduction bands have minima at the zone-boundary point k = (0.5, 0, −0.5) (one valley). Here k is in the reciprocal axes of the conventional cell. Valleys with a barrier of under 15 meV between them count as one. Where two bands cross, the interpolation can make the crossing look like a valley.", "The sums count the calculated bands' states within 1.2 eV of the band edges, with BoltzTraP2's limit on the Fermi function's argument (fd._FD_XMAX) set to 60. For the second set, our script finds the mean squared velocity at each energy in bins of 0.005 meV, on up to eight randomly shifted k-meshes.", "BoltzTraP2 interpolated the bands from 803 k-points that symmetry leaves distinct, and misses further points near the edges by about 1 meV. The crystal's lattice planes lie up to 9.7 Å apart, so each k-point near a band edge was put on a line of 16 across the zone, at right angles to those planes. As a check, the sums were repeated with lines of half as many, and with a Fourier series that is smoother from one line to the next, each time with other random shifts. That changes the given tables of Seebeck coefficients and conductivities by 4% or less, with a coefficient's size taken as at least 86 μV/K and at most 500. Any that it changes by over 5%, or doesn't give, is null, as is an axis's coefficient wherever its conductivity is. So is any mass or power factor that rests on one, or itself changes by over 10%, or whose best doping isn't settled.", "The values without an axis are for grains of all orientations side by side. In so low a symmetry the axes are the conductivity's principal ones, which are found anew at each doping and temperature. It can conduct under 5% as well along the third as it does at best, so the coefficient there is of little use, and a few carriers of the other sign can set it."]}, "run_times": {"this_property": ["r²SCAN single point, 2 runs (12 atoms): 13 s (30 k-points) and 23 s (100 k-points) on 4 vCPUs (AMD EPYC).", "r²SCAN single point with band energies (12 atoms, 30 k-points, bands at 69 k-points): 17 s on 16 vCPUs (AMD EPYC).", "r²SCAN single point with band energies, 3 runs (12 atoms, 30 k-points): from 16 s (bands at 11 k-points) to 16 s (bands at 10 k-points) on 4 vCPUs (AMD EPYC), summing to 48 s.", "r²SCAN+SOC single point with band energies, 4 runs (12 atoms, 30 k-points): from 13 s (bands at 15 k-points) to 99 s (bands at 151 k-points) on 16 vCPUs, summing to 3.1 min.", "r²SCAN+SOC single point with band energies, 3 runs (12 atoms, 30 k-points): from 3.3 min (bands at 184 k-points) to 7.5 min (bands at 185 k-points) on 16 vCPUs (Intel Xeon), summing to 15 min.", "BoltzTraP2, band interpolation and Boltzmann transport, 3 runs (12 atoms, 9 bands): from 19 s (425 irreducible k-points) to 29 s (803 irreducible k-points) on 4 vCPUs (AMD EPYC), summing to 67 s.", "BoltzTraP2, band interpolation and search for valleys (12 atoms, 9 bands, 255 irreducible k-points): 6 s on 4 vCPUs (Intel Xeon).", "Together these used 5.1 vCPU-hours."]}}